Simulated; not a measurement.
{"fragment": "C2H6", "formula": "C2H6", "face": "Mo(321)", "about": "Part of a network of reactions for the thermal atomic layer deposition of Mo on itself. The slab was cut from the crystal at rev-vdW-DF2's lattice (a = 3.149 Å), and is 8.2 Å thick, with its lowest 45% of atoms held. It has narrow (110) terraces, between close-packed steps. In rev-vdW-DF2's tests of this slab with Cl, CO and an adatom, a finer k-mesh than the energies' moved an energy of adsorption by up to 0.02 eV (0.9%), a wider cell (where the site was the same) by 0.010 eV (0.5%), and more held layers by 0.007 eV (0.4%), where the percentages are of those energies' mean size.", "method": "Plane-wave PAW DFT. rev-vdW-DF2 made the structures and vibrations, from starts that learned potentials proposed, and r²SCAN+rVV10, optB88-vdW and RPBE are single points on those structures. optB88-vdW is close kin to rev-vdW-DF2, so their agreement shows little, and RPBE has no dispersion, so it binds large fragments too weakly. A star marks what is adsorbed. Each fragment is alone in its cell on a clean face, where a film that grows is crowded and rough. Energies are electronic, with no zero-point energy unless they say so. The slab is Mo66, with its lowest 30 atoms held, in a cell of 1.11 nm² by 25 Å, with a dipole correction. Its k-mesh is 2×2 shifted for structures and 3×3 for energies, which are extrapolated from a Gaussian smearing of 0.2 eV. Each energy had a search for lower electronic states. rev-vdW-DF2's also tested for a magnet, and the other methods have spin only where it found one. Free molecules and solids were relaxed in rev-vdW-DF2 too, in cells and meshes of their own, and each method has one cutoff for them and the slab. Atoms count as bonded within 1.22 times the sum of their covalent radii plus 0.1 Å, and hollows of different stacking aren't told apart. Wavenumbers are with the slab held still, so by the reduced mass the stretch of a bond to one of its atoms is too low, by up to about half where that atom is much the lighter.", "search": "The learned potential PET-MAD relaxed 40 starts, which were made by docking it at random sites. It then tried 16 changes to the lowest. Another learned potential relaxed 96 more starts. DFT relaxed 5 of the proposed structures.", "known_errors": ["Against 9 binding energies of H, O and small molecules on Ru, Rh and Ir, derived from measurements, the mean absolute error was 0.33 eV (29% of the mean size) in rev-vdW-DF2, 0.49 (43%) in r²SCAN+rVV10, 0.33 (29%) in optB88-vdW and 0.29 (25%) in RPBE. In rev-vdW-DF2, all of them were too strong. RPBE's error is mostly that of NH₃ and two alkanes, which it binds too weakly or not at all. In rev-vdW-DF2, 7 differences between them of over 0.2 eV (0.61 on average) were 25% off, and 100% had the right sign. So rev-vdW-DF2 missed our pass mark (0.2 eV and 25%, with differences under 50% off and 85% right in sign). Trends between faces are barely tested. No measured case had a halogen, a precursor or a large ligand, or was on Mo or a compound.", "A random 75 early fragments were searched again, about three times as hard and from another seed. In rev-vdW-DF2 that found a state over 0.1 eV lower (3% of a mean formation energy) in 6 of them, by at most 0.8 eV. The larger ones among them had had about 50 to 65 starts on PET-MAD, where later ones have 112."], "adsorption_energy_eV": {"reaction": "C2H6(g) → C2H6*", "rev-vdW-DF2": -0.38, "r²SCAN+rVV10": -0.51, "optB88-vdW": -0.4, "RPBE": 0.14, "range": "0.65 eV, 182% of their mean size (0.13 eV without RPBE)", "signs": "differ, but only by RPBE's"}, "formation_energy_eV": {"reaction": "2 CH4(g) → C2H6* + H2(g)", "rev-vdW-DF2": 0.34, "r²SCAN+rVV10": 0.3, "optB88-vdW": 0.31, "RPBE": 0.97, "range": "0.67 eV, 140% of their mean size (0.04 eV without RPBE)", "signs": "agree"}, "desorption": {"about": "Whole, by detailed balance with an ideal gas, assuming that every collision sticks with no barrier, on 15 sites a nm². It may react sooner. The adsorbate's atoms vibrate harmonically on a rigid slab, with imaginary modes and those under 50 cm⁻¹ raised to that, which understates the entropy of what is loosely bound.", "°C": [200, 300, 400], "rev-vdW-DF2_zero_point_change_on_adsorbing_eV": -0.0, "free_energy_of_adsorption_at_10_Pa_eV": {"rev-vdW-DF2": [0.64, 0.85, 1.05], "r²SCAN+rVV10": [0.51, 0.72, 0.92], "optB88-vdW": [0.62, 0.82, 1.03]}, "log10_rate_constant_per_s": {"rev-vdW-DF2": [11.0, 11.6, 11.9], "r²SCAN+rVV10": [9.6, 10.5, 11.0], "optB88-vdW": [10.8, 11.4, 11.8], "range": [1.4, 1.1, 0.9]}, "unbound_at_this_structure_or_too_weakly_bound_for_a_rate_in": ["RPBE"]}, "in_rev-vdW-DF2": {"bonded": "C to 1 Mo", "bonds_to_the_slab_Å": {"C1–Mo(s)": [2.7]}, "own_bonds_Å": {"C1–H2": 1.12, "C1–H3": 1.1, "C1–H4": 1.12, "C1–C5": 1.52, "C5–H6": 1.11, "C5–H7": 1.1, "C5–H8": 1.1}, "bader_charge_e": -0.05, "bader_charges_e": {"C1": -0.04, "H2": -0.01, "H3": 0.03, "H4": -0.04, "C5": 0.03, "H6": -0.04, "H7": 0.01, "H8": 0.01}, "work_function_eV": {"clean": 4.45, "with_it": 3.97}, "d_band_centre_of_the_bonded_atoms_when_clean_eV": -0.15, "largest_move_of_a_slab_atom_Å": 0.08, "wavenumbers_cm-1": "32 45 82 119 157 175 376 768 841 984 1129 1191 1300 1362 1404 1418 1436 1480 2728 2783 2854 2975 2997 3023", "poses_and_their_eV_above_it_on_the_structures_mesh": [["C to 1 Mo", 0.0], ["no bond to the slab", 0.0]], "structure_Å": "C1 0.00 0.00 2.59; H2 0.72 0.28 1.78; H3 0.61 -0.50 3.37; H4 -0.74 -0.77 2.25; C5 -0.72 1.24 3.11; H6 -1.28 1.75 2.30; H7 -1.43 0.99 3.91; H8 0.00 1.98 3.49; Mo(s) -0.17 -0.89 0.05"}, "run_times": ["a search for a fragment's poses with the learned potential PET-MAD (74 atoms): 112 s on 16 vCPUs (AMD EPYC).", "relaxations with a learned potential, and not DFT (74 atoms): 23 s on one shared H100.", "rev-vdW-DF2 relaxation of a slab, 6 runs (66 to 74 atoms): 29 to 357 s each on 16 vCPUs (AMD EPYC, Intel Xeon).", "rev-vdW-DF2 single point on a slab, with a search for lower electronic states, 3 runs (66 to 74 atoms): 16 to 370 s each on 16 vCPUs (AMD EPYC).", "r²SCAN+rVV10 single point on a slab, with a search for lower electronic states, 2 runs (66 to 74 atoms): 117 to 164 s each on 16 vCPUs (AMD EPYC).", "optB88-vdW single point on a slab, with a search for lower electronic states, 2 runs (66 to 74 atoms): 36 to 55 s each on 16 vCPUs (AMD EPYC).", "RPBE single point on a slab, with a search for lower electronic states, 2 runs (66 to 74 atoms): 34 to 136 s each on 16 vCPUs (AMD EPYC, Intel Xeon).", "rev-vdW-DF2 force constants of an adsorbate by finite differences in the DFT code, 2 runs (74 atoms): 576 to 776 s each on 16 vCPUs (Intel Xeon)."]}